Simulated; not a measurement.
{"formula": "Ca5PbSe6", "space_group": "C2/m", "property": "effective masses", "method": {"name": "r²SCAN+rVV10 without spin–orbit coupling or phonons, as the bare bands' conductivity masses, averaged over each edge's carriers at 300 K", "program": "The DFT code and BoltzTraP2 26.3.1", "known_error": "In our tests against HSE06 with spin–orbit coupling, r²SCAN's mean masses were 8% off for the electrons of 12 semiconductors and 13% off for the holes of nine, which were mostly too light."}, "notes": ["A carrier's mass is the harmonic mean over directions.", "The distance to the next band is the least at one k-point, among the states within 0.1 eV of the edge.", "Spin–orbit coupling on its heavy atoms can change the masses markedly.", "Coordinates of k are in the reciprocal axes of the conventional cell.", "The remaining notes are on the crystal's structure and ground state.", "The gap in r²SCAN+rVV10 is typically 20 to 30% too narrow, by our tests."], "values": {"electron_mass_mₑ": 0.44, "electron_masses_by_direction_mₑ": {"along [101]": 0.4, "along b": 0.42, "along [10−1]": 0.53}, "electron_density_of_states_mass_mₑ": 0.87, "effective_density_of_conduction_states_at_300_K_per_cm3": 2.1e+19, "conduction_bottom_at": "zone-boundary point k = (0, 1, 0)", "distance_to_the_next_conduction_band_eV": 0.56, "hole_mass_mₑ": 2.3, "hole_masses_by_direction_mₑ": {"at 13° from the normal to the bc plane": 1.6, "along b": 2.2, "at 13° from c": 4.0}, "hole_density_of_states_mass_mₑ": 3.6, "effective_density_of_valence_states_at_300_K_per_cm3": 1.7e+20, "valence_top_at": "near k = (0.23, 0, 0.24)", "distance_to_the_next_valence_band_eV": 0.18}, "structure": {"cell": {"a": 7.299, "b": 12.64, "c": 7.293, "beta": 109.5}, "sites": [["Ca", "2a", 0, 0, 0], ["Ca", "4g", 0, 0.3358, 0], ["Ca", "4h", 0, 0.1673, 0.5], ["Pb", "2d", 0, 0.5, 0.5], ["Se", "4i", 0.2437, 0, 0.7542], ["Se", "8j", 0.2445, 0.1705, 0.2456]], "relaxed_in": "r²SCAN+rVV10", "starting_structure": "a calculated one from the Alexandria database"}, "ground_state": {"method": "r²SCAN+rVV10", "program": "dft", "energy_above_hull_meV_per_atom": 13, "magnetic_order": "none"}, "run_times": {"this_property": ["r²SCAN+rVV10 single point with band energies, 6 runs (12 atoms, 36 k-points): from 16 s (bands at 63 k-points) to 37 s (bands at 285 k-points) on 16 vCPUs, summing to 2.3 min.", "r²SCAN+rVV10 single point with band energies (12 atoms, 36 k-points, bands at 1 k-point): 17 s on 4 vCPUs (Intel Xeon).", "BoltzTraP2, band interpolation and Boltzmann transport (12 atoms, 6 bands, 702 irreducible k-points): 37 s on 4 vCPUs (AMD EPYC).", "Together these used 41 vCPU-minutes."]}}